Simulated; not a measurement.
{"formula": "Pt5Sn", "space_group": "C2/m", "property": "Bader charges", "method": {"name": "r²SCAN, with Bader's analysis of the density", "program": "our DFT code", "known_error": "In our tests on over 100 crystals, our DFT code's and VASP's mean charges of an element differed by 0.01 e in the median, and by about 0.3 e at most, in perchlorates, where our DFT code's match a calculation with all the electrons."}, "notes": ["Sites are numbered by element in the order of the structure's list, and are given only where an element's atoms differ by 0.05 e or more.", "A Bader charge is not an oxidation state: in a salt it's usually smaller, and in an alloy it also counts how the atoms share the space.", "Our own script averages the atoms' charges, and gives any maximum of the density on a bond between two like atoms of a non-metal or metalloid to those atoms.", "Electrons between the atoms, as in an electride, count as an atom's unless the density has a maximum there.", "The values leave out spin–orbit coupling."], "caution": "The crystal's structure or ground state is in some doubt; see the notes after the results.", "values": {"mean_charges_e": {"Pt": -0.25, "Sn": 1.26}, "charges_of_unlike_sites_e": {"Pt1": -0.2, "Pt2": -0.21, "Pt3": -0.31}, "mean_basin_volumes_Å3": {"Pt": 16.5, "Sn": 13.3}}, "structure": {"cell": {"a": 8.761, "b": 4.045, "c": 5.648, "beta": 106.79}, "sites": [["Pt", "2a", 0, 0, 0], ["Pt", "4i", 0.3343, 0, 0.1666], ["Pt", "4i", 0.3327, 0, 0.6711], ["Sn", "2c", 0, 0, 0.5]], "relaxed_in": "r²SCAN", "starting_structure": "a calculated one from the Open Quantum Materials Database"}, "ground_state": {"method": "r²SCAN", "program": "our DFT code", "energy_above_hull_meV_per_atom": 36, "magnetic_order": "none"}, "notes_on_the_results": {"notes": ["The remaining notes are on the crystal's structure and ground state.", "Another structure of this formula, one from Alexandria in space group Cmmm, lies 8 meV per atom below the crystal."]}, "run_times": {"this_property": ["Our DFT code, r²SCAN single point with Bader charges (6 atoms, 972 k-points): 51 s on 4 vCPUs (Intel Xeon)."]}}